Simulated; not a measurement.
{"formula": "Cs3Ca2NpSe6", "space_group": "C2/m", "property": "orbital make-up of the electronic states", "method": {"name": "r²SCAN+rVV10, with Löwdin's projections of the states", "program": "our DFT code", "known_error": "In our tests on 61 crystals, our DFT code and VASP agreed within 0.05 eV on a centre and 1 point on a share nine times in ten, but another choice of orbitals often changes a share by 10 to 60% of itself, and typically moves a centre by 0.1 eV, or by 0.3 for an early metal's d and 0.7 for a metal's p."}, "notes": ["Our DFT code projects the states on free atoms' orbitals, made orthogonal by Löwdin's method, and our own script averages over energy, so counts and shares are approximate.", "A shell's centre is the mean energy of the middle 80% of its filled states, over all its element's atoms, and its marks are the means around their 10% and 90% points. Its count includes its share of the bonds, so a formally empty shell has one too.", "Energies are from the valence-band top, and states are counted down to −12 eV, or −17 for Cs 5p, Np 6d and Se 4p. A shell may have gaps between its marks, so its centre is a mean and needn't be a level. Weight in a distant band can pull a mark far out, and the centre too.", "In reality the 5f states of Np are much changed by spin–orbit coupling and by correlation, which are left out, so their figures are only a rough guide.", "The shares of the highest filled and the lowest empty state are means over any states that are degenerate with them. Those within 0.3 eV can differ, since a flatter band nearby can outweigh that state.", "The rest of the states lies in shells that aren't named, such as most elements' outer s, or in no orbital, as between the atoms. Most metals' empty p shells aren't projected on, so their neighbours' counts and shares take in part of that weight.", "The empty d shell of Ca is projected on for the shares, and not for the counts.", "The empty d shell of Cs isn't projected on, so the other atoms' shares take in part of that weight.", "The d shells of Ca and Np are wide enough to take in part of the neighbours' states, so their weight in the filled states can be too high.", "These states are calculated without spin–orbit coupling, which would split Cs 5p and Se 4p.", "The remaining notes are on the crystal's structure and ground state.", "A partly filled 5f shell has several states in r²SCAN, and a calculation can end in one that is up to 0.1 eV per atom above the lowest, with another gap and another ranking of the magnetic orders.", "The ground state's moments on neptunium are the spins alone, without the orbital moments that spin–orbit coupling brings. The real moments on neptunium, and their order, may be quite different, or they may vanish.", "r²SCAN puts the filled 5f levels of neptunium too high and the empty ones too low, so the real gap may be much wider than r²SCAN's.", "r²SCAN+rVV10 can choose the wrong magnetic order, or give one to a crystal that really has none."], "structure": {"cell": {"a": 7.378, "b": 12.761, "c": 8.66, "beta": 106.39}, "sites": [["Cs", "2a", 0, 0, 0], ["Cs", "4g", 0, 0.3255, 0], ["Ca", "4h", 0, 0.1658, 0.5], ["Np", "2d", 0, 0.5, 0.5], ["Se", "4i", 0.2523, 0, 0.6908], ["Se", "8j", 0.2182, 0.3439, 0.6864]], "relaxed_in": "r²SCAN+rVV10", "starting_structure": "a calculated one from the Alexandria database"}, "values": {"filled_shells": {"Cs 5p": {"electrons_per_atom": 6.0, "centre_eV": -8.25, "lower_mark_eV": -8.7, "upper_mark_eV": -8.0}, "Np 6d": {"electrons_per_atom": 2.5, "centre_eV": null, "lower_mark_eV": null, "upper_mark_eV": -1.4}, "Np 5f": {"electrons_per_atom": 3.9, "centre_eV": -0.85, "lower_mark_eV": -1.4, "upper_mark_eV": -0.1}, "Se 4p": {"electrons_per_atom": 5.0, "centre_eV": -1.34, "lower_mark_eV": -2.4, "upper_mark_eV": -0.5}}, "shares_within_0.3_eV_of_the_valence_band_top_percent": {"Np 5f": 52, "Se 4p": 44, "Ca 3d": 1, "the rest": 3}, "shares_within_0.3_eV_of_the_conduction_band_bottom_percent": {"Np 5f": 50, "Se 4p": 41, "Ca 3d": 4, "the rest": 4}, "shares_of_the_highest_filled_state_percent": {"Np 5f": 56, "Se 4p": 40, "Ca 3d": 2, "the rest": 2}, "shares_of_the_lowest_empty_state_percent": {"Np 5f": 59, "Se 4p": 31, "Ca 3d": 4, "the rest": 6}}, "ground_state": {"method": "r²SCAN+rVV10", "program": "our DFT code", "energy_above_hull_meV_per_atom": 37, "magnetic_order": "antiferromagnetic"}, "notes_on_the_results": {"notes": ["Part of Np 6d lies far down, among the s bands, which pull its lower mark down to −11.6 eV, and can pull its centre too, which comes out at −3.42 eV, so neither is given as a value.", "The highest energy at which Cs 5p holds most of the states is −7.91 eV, and the next band begins 5.00 eV above that."]}, "run_times": {"this_property": ["Our DFT code, r²SCAN+rVV10 single point with density of states, 4 runs (24 atoms, 288-point k-mesh for the density of states, spin-polarised): from 2.5 min (36 k-points) to 4.8 min (96 k-points) on 16 vCPUs (AMD EPYC), summing to 15 min.", "Of these, the runs added for the analysis of the shells (methods run: r²SCAN+rVV10) used 2.0 vCPU-hours.", "Of these, the runs added for the analysis of the band edges (methods run: r²SCAN+rVV10) used 2.0 vCPU-hours.", "A calculation may also rest on runs that weren't added for it."]}}